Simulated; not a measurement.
{"step": "Ti(CH3CH(CH3)O)4* → Ti(CH3CH(CH3)O)3(CH3C(CH3)O)* + H*", "face": "Ti₅Si₃(0001)", "about": "Part of a network of reactions for the thermal atomic layer deposition of Ti5Si3 on itself. The slab was cut from the crystal at rev-vdW-DF2's lattice (a = 7.444, c = 5.105 Å), and is 7.7 Å thick, with its lowest 53% of atoms held and Si and Ti outermost. In rev-vdW-DF2 it had the lowest surface energy of 13 endings of 3 low-index faces that aren't polar, each in its smallest cell, at chemical potentials midway between those of the film's equilibria with its two neighbouring solids. It's a magnet in rev-vdW-DF2, with up to 0.3 μB on an atom, and the learned potentials that proposed its structures take no spin. In rev-vdW-DF2's tests of this slab with Cl, CO and an adatom, a finer k-mesh than the energies' moved an energy of adsorption by up to 0.005 eV (0.2%), and more held layers by 0.08 eV (3.8%), where the percentages are of those energies' mean size. The moments lie in the slab's held underside, and the calculated crystal has none. They vary by a few μB a cell with the method and the k-mesh, at little cost in energy. r²SCAN+rVV10 would make the clean slab a stronger magnet, and 10 meV an atom lower than without spin, but that state isn't used.", "method": "Plane-wave PAW DFT in our DFT code. rev-vdW-DF2 made the structures and vibrations, from starts that learned potentials proposed, and r²SCAN+rVV10, optB88-vdW and RPBE are single points on those structures. optB88-vdW is close kin to rev-vdW-DF2, so their agreement shows little, and RPBE has no dispersion, so it binds large fragments too weakly. A star marks what is adsorbed. Each fragment is alone in its cell on a clean face, where a film that grows is crowded and rough. Energies are electronic, with no zero-point energy unless they say so. The slab is Ti54Si36, with its lowest 48 atoms held, in a cell of 1.44 nm² by 27.5 Å, with a dipole correction. Its k-mesh is 2×2 shifted for structures and 2×2 shifted for energies, which are extrapolated from a Gaussian smearing of 0.2 eV. Each energy had a search for lower electronic states. rev-vdW-DF2's also tested for a magnet, and the other methods have spin only where it found one. Wavenumbers are with the slab held still, so by the reduced mass the stretch of a bond to one of its atoms is too low, by up to about half where that atom is much the lighter. Reactants and products are each at their lowest found, and apart, from runs that aren't among those timed here. For a metal complex that any cycle doses, a whole silane, H2, O2, O3 and N2O, that is only among the forms in which it lands from the gas. Free molecules and solids were relaxed in rev-vdW-DF2 too, in cells and meshes of their own, and each method has one cutoff for them and the slab. Atoms count as bonded within 1.22 times the sum of their covalent radii plus 0.1 Å, and hollows of different stacking aren't told apart.", "search": "The learned potential PET-MAD began 18 scans and 40 guesses with the bonds half made, and refined the lowest, which it also tried at 24 other places. Another learned potential climbed from 32 copies of the lowest tops. DFT tried 3 of the lowest paths, and a lower one may exist. Moves between sites and conformers are taken to be faster than the step. One calculator jumped between all these structures, which is the likely cause of any warning on its trajectory's energy.", "known_errors": ["Against 15 barriers of small molecules on Ru, Rh, Ir and NiAl, derived from measurements (three are those of functionals that match molecular beams, one of them RPBE), the mean absolute error was 0.41 eV (46% of the mean size) in rev-vdW-DF2, 0.50 (55%) in r²SCAN+rVV10, 0.35 (39%) in optB88-vdW and 0.16 (18%) in RPBE. On average rev-vdW-DF2 put the 7 from the gas 0.56 eV (77%) too low, the 5 splittings on the surface 0.29 eV (31%) too low and the 3 recombinations 0.28 eV (22%) too high. In rev-vdW-DF2, 29 differences between them of over 0.2 eV (0.87 on average) were 58% off, and 86% had the right sign. So rev-vdW-DF2 missed our pass mark (0.2 eV and 25%, with differences under 50% off and 85% right in sign). RPBE met it. Trends between faces are barely tested. No measured case had a halogen, a precursor or a large ligand, or was on Mo or a silicide.", "In all 26 whole reactions that were checked against tabulated enthalpies (of metal halides, carbonyls and RuO₄), all four methods put the way from the gaseous precursor to the film too far uphill, by a mean 1.6 to 1.9 eV a molecule (47% to 57% of the mean size). Their spread doesn't show this error, and how it's shared among the steps is unknown.", "A random 162 steps were searched again on PET-MAD alone, about three times as hard and from another seed. In rev-vdW-DF2 its top was over 0.1 eV lower (about 14% of a typical barrier) in 24, and that much higher in 11. Only 10 of the lower ones were converged saddles that lead to the products, and those were at most 0.5 eV lower.", "As a test of the program alone, VASP made r²SCAN+rVV10 single points on the same structures for 1099 steps of smaller fragments without spin. Its barriers differed from our DFT code's by a mean 0.004 eV (0.6% of their mean size), and by at most 0.03."], "outcome": "The top is a saddle that was converged on DFT's forces, with a negative curvature along its mode. DFT relaxations from its two sides gave the structures before and after it. Those could stop at 0.05 eV/Å, so either may be a shelf and no true minimum.", "top_above_the_reactants_eV": {"rev-vdW-DF2": 0.57, "r²SCAN+rVV10": 0.69, "optB88-vdW": 0.63, "RPBE": 1.09, "range": "0.52 eV, 70% of their mean size (0.12 eV without RPBE)"}, "top_above_the_free_molecule_eV": {"rev-vdW-DF2": -3.16, "r²SCAN+rVV10": -3.39, "optB88-vdW": -3.32, "RPBE": 0.14, "range": "3.53 eV, 141% of their mean size (0.23 eV without RPBE)", "signs": "differ, but only by RPBE's"}, "reaction_energy_eV": {"rev-vdW-DF2": -0.53, "r²SCAN+rVV10": -0.54, "optB88-vdW": -0.51, "RPBE": 0.04, "range": "0.58 eV, 143% of their mean size (0.03 eV without RPBE)", "signs": "differ, but only by RPBE's"}, "rates": {"about": "By transition-state theory, at kT/h over the highest in free energy of the top and the two sides, with no tunnelling, diffusion or count of equivalent paths. Where two fragments meet, a constant is per site, and is to be multiplied by both coverages. The adsorbate's atoms vibrate harmonically on a rigid slab, with imaginary modes and those under 50 cm⁻¹ raised to that, which understates the entropy of what is loosely bound.", "°C": [200, 300, 400], "forward": {"rev-vdW-DF2_zero_point_change_to_the_top_eV": -0.23, "rev-vdW-DF2_prefactor_over_the_top_at_300_°C_per_s": "2.7e+12", "log10_rate_constant_per_s": {"rev-vdW-DF2": [8.6, 9.4, 9.9], "r²SCAN+rVV10": [7.4, 8.3, 9.0], "optB88-vdW": [8.0, 8.9, 9.5], "RPBE": [3.2, 4.8, 6.0], "range": [5.4, 4.6, 3.9], "range_without_RPBE": [1.2, 1.1, 0.9]}}, "backward": {"rev-vdW-DF2_zero_point_change_to_the_top_eV": -0.1, "rev-vdW-DF2_prefactor_over_the_top_at_300_°C_per_s": "5.0e+13", "log10_rate_constant_per_s": {"rev-vdW-DF2": [3.0, 4.9, 6.3], "r²SCAN+rVV10": [1.5, 3.7, 5.3], "optB88-vdW": [2.6, 4.6, 6.0], "RPBE": [3.5, 5.4, 6.7], "range": [2.0, 1.7, 1.4], "range_without_RPBE": [1.5, 1.2, 1.0]}}, "from_the_gas": {"about": "Of an ideal gas that is trapped at every collision, and then either leaves or takes this step, on 15 sites a nm².", "collisions_per_site_and_s_at_10_Pa": [4800.0, 4400.0, 4000.0], "log10_chance_per_collision": {"rev-vdW-DF2": [0.0, 0.0, 0.0], "r²SCAN+rVV10": [0.0, 0.0, 0.0], "optB88-vdW": [0.0, 0.0, 0.0], "RPBE": [-10.2, -10.1, -10.0], "range": [10.2, 10.1, 10.0], "range_without_RPBE": [0.0, 0.0, 0.0]}}}, "in_rev-vdW-DF2": {"apart": {"Ti(CH3CH(CH3)O)4*": "Ti to 3 Ti; O to 1 Ti (×3)", "Ti(CH3CH(CH3)O)3(CH3C(CH3)O)*": "Ti to 1 Si and 2 Ti; O to 1 Ti (×2); O to 3 Ti", "H*": "H to 3 Ti"}, "along_the_path": {"before": {"eV_against_the_top_on_the_structures_mesh": -0.36, "parting_C39–H40_Å": 1.12, "bonded": "Ti to 1 Si and 3 Ti; O to 1 Ti (×3)"}, "top": {"eV_against_the_top_on_the_structures_mesh": 0.0, "parting_C39–H40_Å": 1.55, "bonded": "Ti to 1 Si and 3 Ti; O to 1 Ti (×3); C to 1 Ti; H to 1 Ti"}, "after": {"eV_against_the_top_on_the_structures_mesh": -0.68, "parting_C39–H40_Å": 2.62, "bonded": "Ti to 1 Si and 3 Ti; O to 1 Ti (×3); C to 1 Ti; H to 3 Ti"}}, "at_the_top": {"bonds_to_the_slab_Å": {"Ti1–Si(s)": [2.44], "Ti1–Ti(s)": [3.05, 3.14, 3.23], "O23–Ti(s)": [2.06], "O34–Ti(s)": [1.94], "C39–Ti(s)": [2.35], "H40–Ti(s)": [1.87], "O45–Ti(s)": [2.03]}, "own_bonds_Å": {"C2–C6": 1.53, "C6–C8": 1.53, "Ti1–O12": 1.84, "C6–O12": 1.42, "C13–C17": 1.52, "C17–C19": 1.52, "Ti1–O23": 2.05, "C17–O23": 1.45, "C24–C28": 1.53, "C28–C30": 1.52, "Ti1–O34": 2.13, "C28–O34": 1.45, "C35–C39": 1.52, "C39–C41": 1.51, "Ti1–O45": 2.02, "C39–O45": 1.38}, "bader_charge_e": -1.09, "bader_charges_e": {"Ti1": 1.82, "C2": 0.01, "C6": 0.54, "C8": 0.03, "O12": -1.1, "C13": 0.01, "C17": 0.47, "C19": 0.01, "O23": -1.15, "C24": -0.02, "C28": 0.49, "C30": 0.01, "O34": -1.15, "C35": 0.02, "C39": 0.46, "C41": 0.02, "O45": -1.19}, "work_function_eV": {"clean": 4.54, "with_it": 3.4}, "d_band_centre_of_the_bonded_atoms_when_clean_eV": 0.95, "moment_of_the_cell_μB": {"clean": 1.9, "with_it": 1.68}, "largest_move_of_a_slab_atom_Å": 0.46, "wavenumbers_cm-1": "1013i 56 63 66 70 77 81 86 99 109 113 115 121 139 154 160 170 186 195 198 208 213 220 223 232 235 246 258 266 273 281 291 297 323 374 387 402 404 420 425 430 451 465 495 499 514 533 578 776 802 806 813 837 887 889 898 902 908 910 911 911 915 968 972 982 1062 1074 1088 1098 1106 1108 1123 1135 1143 1144 1181 1196 1294 1301 1305 1306 1309 1317 1323 1325 1341 1346 1351 1352 1354 1364 1406 1410 1412 1415 1422 1422 1426 1429 1430 1432 1433 1437 1441 1450 1451 1462 1489 2805 2862 2871 2877 2899 2909 2921 2930 2935 2936 2941 2961 2970 2973 2984 2994 2999 3000 3002 3004 3004 3009 3013 3017 3020 3048 3053", "structure_Å": "Ti1 0.00 0.00 1.95; C2 0.48 -3.77 3.27; H3 0.11 -3.79 2.23; H4 -0.39 -3.93 3.93; H5 1.19 -4.59 3.41; C6 1.15 -2.43 3.55; H7 2.07 -2.39 2.93; C8 1.49 -2.28 5.03; H9 1.98 -1.31 5.22; H10 0.57 -2.32 5.63; H11 2.17 -3.08 5.35; O12 0.32 -1.35 3.15; C13 0.12 4.10 3.40; H14 0.19 4.69 2.48; H15 -0.43 4.69 4.15; H16 1.13 3.91 3.79; C17 -0.61 2.79 3.15; H18 -1.63 3.01 2.78; C19 -0.70 1.94 4.41; H20 -1.23 0.99 4.23; H21 0.30 1.71 4.80; H22 -1.25 2.48 5.19; O23 0.05 2.04 2.10; C24 3.47 2.08 2.74; H25 3.87 2.52 3.67; H26 4.33 2.01 2.04; H27 2.70 2.76 2.35; C28 2.91 0.68 3.00; H29 2.20 0.74 3.86; C30 4.03 -0.30 3.33; H31 3.65 -1.30 3.54; H32 4.58 0.06 4.21; H33 4.72 -0.37 2.48; O34 2.12 0.25 1.87; C35 -4.17 -0.18 3.09; H36 -3.91 -0.01 4.15; H37 -4.25 0.79 2.58; H38 -5.16 -0.68 3.06; C39 -3.11 -1.06 2.45; H40 -3.85 -1.61 1.20; C41 -2.86 -2.34 3.21; H42 -3.80 -2.91 3.30; H43 -2.50 -2.11 4.23; H44 -2.12 -2.97 2.71; O45 -1.98 -0.36 2.10; Ti(s) 2.32 -0.09 -0.03; Ti(s) 0.49 2.66 0.18; Ti(s) -2.45 -0.90 0.20; Si(s) -0.18 0.31 -0.46"}}, "doubts": ["Some of these results are doubtful; see the notes after them."], "notes_on_the_results": {"doubts": ["Ti(CH3CH(CH3)O)4* has no spin in r²SCAN+rVV10, which would make the slab a stronger magnet. Its energy includes rev-vdW-DF2's change with spin less the clean slab's, of 0.00 eV.", "Ti(CH3CH(CH3)O)3(CH3C(CH3)O)* has no spin in r²SCAN+rVV10, which would make the slab a stronger magnet. Its energy includes rev-vdW-DF2's change with spin less the clean slab's, of -0.01 eV.", "Ti(CH3CH(CH3)O)3(CH3C(CH3)O)* had the program's warning on its electronic state: unconfirmed state.", "H* has no spin in r²SCAN+rVV10, which would make the slab a stronger magnet. Its energy includes rev-vdW-DF2's change with spin less the clean slab's, of -0.03 eV.", "H* had the program's warning on its electronic state: changed order, unconfirmed state.", "The top has no spin in r²SCAN+rVV10, which would make the slab a stronger magnet. Its energy includes rev-vdW-DF2's change with spin less the clean slab's, of -0.01 eV.", "The top had the program's warning on its electronic state: unconfirmed state."]}, "run_times": ["a search for a fragment's poses with the learned potential PET-MAD (135 atoms): 3,461 s on 16 vCPUs (Intel Xeon).", "a search for a step's saddles with the learned potential PET-MAD (135 atoms): 1,595 s on 16 vCPUs (Intel Xeon).", "rev-vdW-DF2 search for a saddle and its ends in our DFT code, with the learned potential PET-MAD choosing the steps (135 atoms): 5,913 s on 16 vCPUs (AMD EPYC).", "rev-vdW-DF2 relaxation of a slab in our DFT code (90 atoms): 550 s on 16 vCPUs (Intel Xeon).", "rev-vdW-DF2 single point on a slab in our DFT code, with a search for lower electronic states, 5 runs (90 to 135 atoms): 37 to 3,260 s each on 16 vCPUs (AMD EPYC, Intel Xeon).", "r²SCAN+rVV10 single point on a slab in our DFT code, with a search for lower electronic states, 2 runs (90 to 135 atoms): 142 to 199 s each on 16 vCPUs (AMD EPYC).", "optB88-vdW single point on a slab in our DFT code, with a search for lower electronic states, 2 runs (90 to 135 atoms): 834 to 948 s each on 16 vCPUs (AMD EPYC).", "RPBE single point on a slab in our DFT code, with a search for lower electronic states, 2 runs (90 to 135 atoms): 937 to 1,873 s each on 16 vCPUs (AMD EPYC).", "searches for saddles and their ends with a learned potential, and not DFT (135 atoms): 40 s on one shared H100.", "rev-vdW-DF2 force constants of an adsorbate by finite differences in our DFT code, 8 runs (135 atoms): 1,444 to 6,290 s each on 16 vCPUs (AMD EPYC, Intel Xeon)."]}